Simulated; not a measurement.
{"material": "amorphous Sb₅₄Ge₁₃Te₃₃", "family": "selector and phase-change alloys", "design": {"base": "Sb", "second": "Ge", "second_percent": 13, "third": "Te", "third_percent": 33, "fourth": null, "fourth_percent": 0}, "nominal_atomic_percent": {"Ge": 13.0, "Sb": 54.0, "Te": 33.0}, "method": "A learned potential (a NEP) cooled 6 melts of about 100 atoms (starting temperature 1200 K) at 0.7 to 2.1 K/ps, under 0.3 GPa, and another, PET-MAD, annealed them. r²SCAN+rVV10 then relaxed each glass's atoms and volume at 0 K. The melts were cooled under a load, which was chosen to bring six trial glasses near their measured densities. So fast a quench leaves more disorder than a real glass has, and the composition may really crystallise or unmix. The cells were relaxed in r²SCAN+rVV10 at one k-point, without spin, first by VASP and then more tightly by our DFT code, which moved a cell's atoms by up to 0.07 Å. The density, the neighbours, the spectrum and HSE06's levels are our DFT code's, of the cells as it left them. The moduli, the formation energy and any dielectric constant are VASP's, of the cells as VASP had left them. A cell counts as relaxed if no force is over 0.15 eV/Å. A learned potential proposes how the ions follow a strain or a field, and directions in which it slides are pinned. That can leave one cell's modulus a fifth too high. The moduli are Voigt's averages, an upper bound. Neighbours are counted within 0.4 Å of the sum of their covalent radii but not across four-membered rings, and their means are over the atoms. The mean bond length averages each kind of bond's median. The formation energy is from the elements' crystals and molecules, whose runs had their own cutoff and k-meshes, with no correction. The electrons' responses are plain r²SCAN's. The spectrum is our DFT code's, of independent electrons on a 2×2×2 mesh, with the empty bands raised by HSE06's shift. Tauc's line is fitted where α is 100,000 to 400,000 per cm. The index is at 1550 nm, from that spectrum alone. The index leaves out the defects' absorption, below the Tauc gap or under 0.25 eV in r²SCAN. A nearly gapless cell's index can be a fifth from the others'. The gap between a cell's HSE06 levels is left out where its gap at Γ in r²SCAN+rVV10 is under 0.25 eV, as such a cell may have a lower state with spin. In plain r²SCAN the mean gap of the cells whose HSE06 gaps are given is 0.39 eV at Γ, but 0.19 eV on the spectrum's mesh, so a gap at Γ can overstate a cell's band gap.", "check_against_measurements": {"summary": "Against measurements on chalcogenide films and glasses, this method's mean error, and its root-mean-square error in a change, were: density 3% low and 4% (32 cases, and 1 with no value); Young's modulus 14% low and 20% (32 cases); index 7% high and 11% (18 cases); dielectric constant κ 4% high and 24% (8 cases, and 2 with no value); Tauc gap 22% low and 29% (27 cases). Over amorphous materials of all sorts, they were 1% high and 2% for 50 bond lengths, and 1% high and 13% for 53 coordination numbers. Between like materials the Tauc gap did no better than predicting no change. There were too few cases to judge dielectric constant κ. No formation energy or thermal conductivity was compared. The check didn't have our DFT code's relaxation, spectra and levels, so the errors with those are untested.", "properties": {"density": {"bar": "met", "least_change_taken_as_resolved": "10%"}, "Young's modulus": {"bar": "missed, with an error in a change of 20%, against a bar of 13% and 44% for predicting no change", "least_change_taken_as_resolved": "22%"}, "refractive index": {"bar": "missed, with an error in a change of 11%, against a bar of 3.5% and 22% for predicting no change", "least_change_taken_as_resolved": "13%"}, "mean bond length": {"bar": "missed, with an error in a change of 2.7% among films, against a bar of 2% and 22% for predicting no change", "least_change_taken_as_resolved": "4%"}, "mean coordination number": {"bar": "missed, with an error in a change of 13% (15% among films), against a bar of 10% and 69% for predicting no change", "least_change_taken_as_resolved": "17%"}}, "failed": {"Tauc gap, between like materials": "an error in a change of 29%, against a bar of 9% and 24% for predicting no change"}}, "density_g_per_cm3": {"mean": 5.947, "standard_error": 0.021, "cells": 6}, "youngs_modulus_gpa": null, "refractive_index": {"mean": 5.616, "standard_error": 0.129, "cells": 6}, "tauc_gap_ev": {"mean": 0.355, "standard_error": 0.058, "cells": 6}, "mean_coordination": {"mean": 2.937, "standard_error": 0.019, "cells": 6}, "mean_bond_length_angstrom": {"mean": 2.828, "standard_error": 0.005, "cells": 6}, "formation_energy_ev_per_atom": {"mean": 0.071, "standard_error": 0.003, "cells": 6}, "reuss_lower_bound_on_youngs_modulus_gpa": null, "neighbours": {"Ge": {"Ge": {"number": 0.59, "median_distance_angstrom": 2.508}, "Sb": {"number": 1.859, "median_distance_angstrom": 2.697}, "Te": {"number": 1.385, "median_distance_angstrom": 2.67}}, "Sb": {"Ge": {"number": 0.448, "median_distance_angstrom": 2.697}, "Sb": {"number": 1.741, "median_distance_angstrom": 2.912}, "Te": {"number": 0.997, "median_distance_angstrom": 2.889}}, "Te": {"Ge": {"number": 0.545, "median_distance_angstrom": 2.67}, "Sb": {"number": 1.631, "median_distance_angstrom": 2.889}}}, "spectrum": {"note": "Near and below the gap it includes the defect states that so fast a quench leaves. There one cell's transition can dominate, and so coarse a mesh can exaggerate it. Points that those lowest transitions dominate are left out.", "photon_energy_ev": [0.9, 1.4, 1.9, 2.4, 2.9, 3.4], "epsilon_2": [15.451, 21.885, 25.399, 24.927, 21.939, 18.062]}, "each_cells_hse06_gap_between_levels_at_gamma_ev": [null, 0.6, 0.589, 0.526, 0.516, 0.493], "hse06_shift_of_the_spectrum_ev": 0.208, "each_cells_refractive_index": [5.527, 5.772, 5.506, 5.401, 5.321, 6.194], "notes_on_the_results": {"why_null": "Values of youngs_modulus_gpa and reuss_lower_bound_on_youngs_modulus_gpa that aren't known to be sound are left out.", "remarks": ["4 of the 6 melts showed Bragg peaks at first, and ended amorphous only when cooled again, faster.", "Cell 1 gave no response to a field. As VASP had left it, its gap in r²SCAN is under 0.25 eV, which is too narrow for a finite field.", "Cell 3 gave no response to a field. The electrons didn't reach self-consistency.", "Cell 4 gave no response to a field. The electrons didn't reach self-consistency.", "HSE06's highest filled and lowest empty levels at Γ may be a defect's.", "HSE06's shift is how much further apart it puts the six levels on each side of the gap, on average, than r²SCAN does.", "Tauc's line is fitted to the cells' mean r²SCAN spectrum of independent electrons, raised by HSE06's shift, where α is 100,000 to 400,000 cm⁻¹.", "The cells that have a spectrum have a mean density of 5.947 g/cm³.", "These cells' mean spectrum absorbs at the index's wavelength (α is about 100,000 cm⁻¹), so that figure is the real part."]}, "run_times": ["melt and quench on a learned NEP in LAMMPS, and an anneal on PET-MAD-S 1.6, 6 runs (100 atoms): 1,108 to 1,373 s each on 4 vCPUs (AMD EPYC).", "r²SCAN+rVV10 relaxation in our DFT code, 6 runs (100 atoms): 62 to 89 s each on 8 vCPUs (AMD EPYC).", "r²SCAN optical spectrum and HSE06 levels in our DFT code, 6 runs (100 atoms): 131 to 242 s each on 16 vCPUs (AMD EPYC, Intel Xeon)."]}